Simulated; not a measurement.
{"formula": "MgHgSe2", "space_group": "P-4m2", "property": "point defect", "of": {"defect": "Mg vacancy"}, "method": {"name": "HSE06 supercell at one k-point, with the atoms held where r²SCAN+rVV10 left them after a search in PBEsol, and corrected for its size", "program": "VASP 6.6.1, with our DFT code for the band gap and the permittivities, and pydefect 0.10.1 for the correction", "known_error": "This sort of defect wasn't checked systematically, but donors' levels deeper than 0.1 eV were 0.3 eV from measured ones on average, and anion vacancies' 0.5 eV; it binds localised holes less deeply than our study in r²SCAN, by up to 2 eV in the widest gaps."}, "notes": ["Charges from +4 to −2 were calculated, in a supercell of 48 atoms whose images lie 11.3 Å apart. There, at one mean-value k-point, away from Γ, VASP relaxed 27 defect structures with PBEsol, and then, with r²SCAN+rVV10, the best at each charge that the defect held. A relaxation stops, often at its first step in the second functional, once it is predicted to gain under 4 meV more in the first or 8 meV in the second, and that gain is counted. One that runs out of steps may have up to 50 meV left. The size correction (after Kumagai and Oba) uses a static permittivity of 10.6 to 14.7 by axis.", "Only the nearest neighbours are listed, so longer bonds may be left out.", "The remaining notes are on the crystal's structure and ground state.", "Without spin–orbit coupling, a narrow gap in r²SCAN+rVV10 of a compound of Sb, Te, Hg or Tl can be too wide as well as too narrow."], "caution": "Some of these results are doubtful; see the notes after them.", "values": {"host_band_gap_eV": 1.51, "stable_charges": [4, 2, 0, -2], "further_charges_may_be_stable": true, "transition_levels": [{"charges": "+4/+2", "above_valence_band_eV": 0.05, "below_conduction_band_eV": 1.46}, {"charges": "+2/0", "above_valence_band_eV": 0.6, "below_conduction_band_eV": 0.91}, {"charges": "0/-2", "above_valence_band_eV": 0.92, "below_conduction_band_eV": 0.59}]}, "structure": {"cell": {"a": 4.298, "c": 5.941}, "sites": [["Mg", "1a", 0, 0, 0], ["Hg", "1c", 0.5, 0.5, 0.5], ["Se", "2g", 0, 0.5, 0.2355]], "relaxed_in": "r²SCAN+rVV10", "starting_structure": "a guess, made by putting other elements into a structure that a learned potential had relaxed, and scaling its cell"}, "ground_state": {"method": "r²SCAN+rVV10", "program": "our DFT code", "energy_above_hull_meV_per_atom": 37, "magnetic_order": "none"}, "notes_on_the_results": {"notes": ["VASP then ran HSE06 on six of the defect's structures and on the perfect cell, with the atoms held. Those are the states that were stable in r²SCAN or might become so, and the hybrid hasn't tested any other charge. The valence-band top is the perfect cell's highest level, moved by r²SCAN's step from its k-point to the true top, and the gap of 1.5 eV is HSE06's by our DFT code. These values leave out spin–orbit coupling, which narrows the ground state's gap by 0.10 eV.", "As the Fermi level rises through the gap, the defect's charge goes from +4 to +2, then 0, then −2. (+4/+2) lies 0.05 eV above the valence-band top and 1.46 eV below the conduction-band bottom. It takes more than one electron at once, and there the charge +3 lies at most 0.05 eV higher (which is what a free hole adds to the charge of +2), so the size of any negative U isn't known. (+2/0) lies 0.60 eV above the valence-band top and 0.91 eV below the conduction-band bottom. It takes more than one electron at once, and there the charge +1 lies at most 0.60 eV higher (which is what a free hole adds to the charge of 0), so the size of any negative U isn't known. (0/−2) lies 0.92 eV above the valence-band top and 0.59 eV below the conduction-band bottom. It takes more than one electron at once (negative U), and there the charge −1 lies 0.32 eV higher.", "Counting from the valence-band top, the study from r²SCAN+rVV10's energies, in the same gap, has (+2/0) at 0.46 eV; (0/−1) at 0.71 eV; (−1/−2) at 0.81 eV. That study's energy at a charge of −1 isn't plain r²SCAN's, whose self-interaction tends to spread a carrier. The trapped hole's energy is taken from its orbital, as calculated in the same structure without that carrier.", "At a charge of −2, its 4 nearest Se (at first 2.56 Å away) move about 0.25 Å inwards. At a charge of 0, its 4 nearest Se (at first 2.56 Å away) move by 0.3 to 0.6 Å inwards, and two Se have formed a bond of 2.40 Å. At a charge of +2, its 4 nearest Se (at first 2.56 Å away) move about 0.6 Å inwards, and 4 atoms have between them formed 2 Se–Se bonds of 2.41 Å. At a charge of +4, one Se atom nearby moves 2.3 Å, into the empty site, and then has 2 Se at 2.32 to 2.38 Å, while one other Se atom moves 1.8 Å towards the site, and 4 atoms have between them formed 3 Se–Se bonds of 2.32 to 2.41 Å.", "With self-interaction taken out, the study in r²SCAN traps a hole 0.81 eV from the valence-band top, at a charge of −1. Methods can differ by half an eV or more on such a carrier, even on one structure.", "At a charge of 0 or above, the vacancy's holes can bond the anions around it in many ways. So further starting structures brought those anions together, or moved one towards the empty site. The most promising new structures, if any, were also relaxed in r²SCAN+rVV10, and count where it finds them clearly lower. A still lower one isn't ruled out. That near the valence-band top, and at so high a charge, (+4/+2) may not lie in the gap at all, given the error of the correction for the cell's size.", "Another form of this crystal is 2 meV per atom lower, so this one may be unstable to a distortion that this supercell can't hold."]}, "run_times": {"this_property": ["Our DFT code, r²SCAN single point, 2 runs (4 atoms): 6 s (96 k-points) and 11 s (360 k-points) on 4 vCPUs (AMD EPYC).", "Our DFT code, r²SCAN single point with band energies, 2 runs (4 atoms, 96 k-points): 6 s (bands at 3 k-points) and 12 s (bands at 78 k-points) on 4 vCPUs (AMD EPYC).", "Our DFT code, HSE06 single point with band energies (4 atoms, 245 k-points, bands at 3 k-points): 43 s on 16 vCPUs (AMD EPYC).", "Our DFT code, r²SCAN single point with band energies (4 atoms, 245 k-points, bands at 4 k-points): 6 s on 4 vCPUs (AMD EPYC).", "Our DFT code, r²SCAN DFPT Γ-point phonons, permittivity and Born charges with their ground state (4 atoms, 192 k-points, 800-point k-mesh for the density and further k-points of its own for the field's response): 79 s on 4 vCPUs (AMD EPYC).", "Our DFT code, r²SCAN DFPT Γ-point phonons with their ground state (4 atoms, 768 k-points): 23 s on 16 vCPUs (AMD EPYC).", "pydefect, finite-size charge corrections, 35 runs: 2 to 4 s each on 4 vCPUs (AMD EPYC), summing to 98 s.", "Its runs, timed or not, include those on the perfect crystal, and the semilocal search for the defect's structures."]}}